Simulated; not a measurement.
{"material": "amorphous SiO₂/largely crystalline HfO₂ with an oxide layer of Tm, at 10.9×10¹⁴ cations/cm²", "family": "thinner and thicker dipole layers between amorphous silica and largely crystalline hafnia", "design": {"dopant": "Tm", "codopant": null, "share": 50, "cations": 12}, "added_cations_1e14_per_cm2": {"Tm": 10.88}, "method": "Learned potentials made this structure. NEP89 quenched the two films, and PET-MAD relaxed them, and then, with every mass set to 25 u, melted the middle of the stack at 5000 K, held it at 3200 K for 4.5 ps, cooled it to 1400 K in 9 ps and then to 100 K, and relaxed it. r²SCAN in our DFT code at 500 eV (PAW, Γ point, dipole correction) then relaxed it for up to 12 steps, towards 0.12 eV/Å. Atoms tagged 0 stayed where the potentials put them, and those tagged 2 moved as one body. The undoped stacks' and crystalline oxides' values were calculated beforehand in our DFT code, with the same PAW files. A threshold shift is the vacuum step of a blank, which is the same stack with a layer of HfO₂, less this stack's. The learned potential is poor for open 4f shells, so it melted Lu in place of Tm, and only the DFT relaxation tells the two apart. There Tm is trivalent, with its 4f electrons held in the core, so their levels are left out of the gap. The blank's layer has as many cations as this one. What HSE06 adds to the blank is taken from a blank with eight. No cell was tested for whether bonds still join the silica to the hafnia.", "check_against_measurements": "At this dose the method failed its check. With La, Al and Y, mean shifts from the blank were 0.37 V off, where predicting no shift gives 0.29, though the three came out in the measured order. From the stack with no layer, which wasn't the check's zero, they were 0.20 V off. The measured values were interpolated or scaled from other doses, and the other elements and quantities are unchecked at this one. No measured shift was compared for Tm.", "limits": "There is no silicon channel, gate metal or fixed charge, and the layer was put at the interface by hand. The potentials have no explicit long-range electrostatics. PET-MAD's energies favour large dipoles more than r²SCAN's do, so it probably exaggerates differences between layers. The slab's free faces can set its gap. The melt's height is fixed by an assumed volume for each oxide, which the added thickness mostly repeats.", "note": "This is one small glass. Its step scatters from glass to glass by 0.6 to 1.2 V, depending on the layer, so only the mean of many is a prediction. A state's shares are as our DFT code divides it among the atoms, and another division would give other shares.", "caution": "Some of these results are doubtful; see the notes after them.", "zero_of_the_shifts": "The blank only adds HfO₂ to HfO₂, which should shift nothing, yet its vacuum step lies 0.41 ± 0.05 V from that of the stack with no layer, for an unknown cause. So the zero of these shifts is unsure by about that much, and those from the blank were mostly more negative than the measured ones. This layer's mean shift is negative from the blank and positive from the stack with no layer, so the calculation doesn't show which way it moves a threshold.", "threshold_shift_of_all_cells_V": {"mean": -0.392, "standard_error": 0.08, "cells": 128, "mean_from_the_stack_with_no_layer": 0.018}, "r2SCAN": {"vacuum_step_hafnia_less_silica_eV": -2.889, "slab_gap_eV": 2.79, "highest_filled_state_shares": {"O": 0.95, "Si": 0.02, "Hf": 0.0, "Tm": 0.02}, "lowest_empty_state_shares": {"O": 0.39, "Si": 0.0, "Hf": 0.61, "Tm": 0.0}, "threshold_shift_V": 1.111, "largest_force_left_eV_per_angstrom": 0.069, "dopants": {"Tm": {"effective_coordination_number": 4.75, "oxygen_bond_angstrom": 2.193, "share_of_its_oxygens_on_Si": 0.49, "share_of_its_oxygens_on_Hf": 0.37}}, "Si_O_Si_bridges": 40, "oxygens_on_one_Si": 16, "O_O_bonds": 0}, "structure_from_the_learned_potentials": {"cell_angstrom": [10.5, 10.5, 30.0], "elements": "O O O Si O O Si Si O O O O O O Si O O Si Si O O O Si O O Si Si Si Si O O O Si Si O O O O O O O O O Si O Si O O O O O O Si Si Si O Si O Si O Si O O Si O Si Si O O O O O O O Hf O O O Hf O O O Hf O O O O Hf Hf Hf O Hf Hf Hf O Hf Hf O Hf O Hf Hf O O O Hf Hf O O O O O Hf O O O Hf O O O Hf Hf O Hf O Hf Hf O O O O O O O O O Hf O O O O O O O O O O Tm O Tm Tm Tm O Tm O Tm Tm Tm O O O O Tm O O O Tm O O O O Tm Tm O", "tags": "001010111011001110000110000011110101011110001100110011000111111100001100212122211211121222112121112111212212211112122212222121111112221122221212111111111111111111111111111111", "positions_angstrom": [[1.993, 1.491, 8.611], [4.124, 2.274, 7.214], [3.598, 9.093, 16.652], [9.264, 4.665, 5.69], [8.64, 8.785, 9.65], [5.684, 2.677, 5.183], [4.694, 9.949, 9.274], [3.686, 4.286, 10.843], [8.35, 0.718, 10.276], [8.797, 4.752, 7.244], [1.635, 0.035, 11.029], [0.806, 5.677, 9.314], [2.145, 7.383, 7.674], [10.11, 0.345, 8.366], [6.505, 5.391, 10.311], [6.858, 6.923, 10.203], [3.496, 3.636, 9.389], [0.971, 0.713, 7.603], [4.201, 2.12, 5.608], [4.209, 0.537, 5.246], [8.827, 8.846, 5.699], [4.057, 2.934, 11.755], [8.702, 10.297, 9.0], [0.707, 1.694, 6.321], [6.186, 9.282, 5.679], [2.077, 8.446, 6.441], [9.853, 7.606, 6.009], [4.667, 9.713, 6.067], [5.129, 1.809, 11.119], [3.494, 9.034, 9.822], [7.565, 4.65, 11.308], [6.67, 4.747, 8.825], [0.854, 7.152, 8.639], [7.928, 3.095, 10.864], [7.365, 2.613, 7.313], [6.428, 2.537, 10.54], [4.688, 10.034, 7.655], [4.58, 7.295, 13.666], [0.044, 6.158, 11.775], [1.032, 8.213, 9.87], [9.7, 0.177, 12.881], [10.065, 7.369, 7.635], [2.804, 2.816, 5.035], [7.881, 3.848, 8.231], [4.509, 0.944, 9.914], [6.123, 2.829, 16.042], [1.689, 9.894, 7.046], [1.978, 3.761, 7.312], [0.429, 3.552, 11.05], [4.999, 5.224, 10.873], [3.549, 8.567, 5.766], [7.71, 10.076, 7.703], [2.11, 9.099, 15.949], [0.824, 5.09, 10.864], [2.926, 2.761, 8.181], [8.186, 3.61, 5.016], [1.425, 3.113, 5.927], [2.511, 8.312, 12.171], [7.275, 8.431, 10.449], [7.44, 8.727, 12.03], [3.447, 8.419, 13.525], [7.258, 2.199, 17.029], [5.492, 1.029, 12.471], [2.13, 9.073, 10.714], [9.304, 6.249, 5.273], [7.235, 2.443, 5.691], [7.643, 9.903, 6.092], [7.726, 0.898, 5.4], [8.724, 3.252, 9.464], [2.444, 5.13, 11.373], [0.268, 4.088, 5.356], [0.856, 7.983, 5.458], [8.248, 4.853, 24.931], [1.584, 8.532, 20.161], [1.704, 3.1, 24.555], [8.916, 9.883, 16.852], [8.246, 1.354, 24.927], [0.233, 10.102, 23.17], [9.619, 8.351, 23.456], [9.472, 10.31, 19.234], [7.022, 8.505, 20.837], [0.231, 3.103, 23.168], [4.84, 6.569, 20.732], [3.952, 9.895, 14.027], [1.574, 4.351, 20.824], [2.956, 10.108, 22.972], [9.721, 8.202, 14.477], [1.705, 10.102, 24.557], [1.705, 6.6, 24.551], [6.956, 6.601, 24.559], [1.256, 4.099, 16.944], [3.266, 3.084, 20.705], [4.371, 8.353, 23.453], [5.56, 9.552, 19.744], [2.999, 8.353, 24.923], [2.538, 10.304, 20.867], [8.216, 6.732, 20.741], [4.371, 8.496, 21.34], [6.952, 3.101, 24.556], [4.356, 4.713, 21.369], [10.477, 3.018, 20.8], [8.513, 10.07, 20.938], [0.556, 1.352, 24.983], [0.331, 6.304, 18.993], [2.999, 4.851, 24.921], [9.619, 1.352, 23.456], [3.059, 7.894, 18.366], [5.808, 8.355, 24.984], [5.481, 3.1, 23.165], [9.74, 3.208, 19.025], [1.354, 8.268, 17.184], [6.249, 9.956, 17.816], [7.876, 0.598, 18.002], [2.957, 6.603, 22.967], [9.599, 8.238, 21.302], [5.483, 6.603, 23.169], [4.366, 1.351, 23.456], [0.558, 4.854, 24.981], [5.109, 1.559, 15.695], [8.207, 10.102, 22.972], [6.954, 10.102, 24.555], [9.617, 4.852, 23.456], [8.249, 8.352, 24.929], [3.34, 4.294, 17.076], [0.558, 8.349, 24.982], [1.166, 6.43, 20.771], [10.13, 4.742, 17.864], [5.125, 7.665, 18.918], [6.38, 7.342, 15.902], [4.093, 1.235, 21.257], [9.652, 5.139, 21.246], [8.205, 6.602, 22.973], [0.233, 6.601, 23.162], [5.807, 4.851, 24.98], [9.488, 1.353, 21.405], [2.998, 6.436, 19.906], [4.37, 4.851, 23.451], [5.805, 1.351, 24.982], [2.952, 3.097, 22.968], [2.998, 1.353, 24.931], [6.589, 5.783, 20.086], [8.203, 3.105, 22.971], [3.607, 9.908, 19.237], [5.485, 10.103, 23.163], [5.489, 4.259, 16.741], [8.387, 7.292, 18.804], [3.554, 3.318, 18.802], [3.798, 1.7, 13.844], [8.497, 5.184, 16.974], [7.686, 0.364, 12.397], [8.578, 4.029, 13.893], [0.547, 6.892, 13.606], [2.218, 8.051, 14.651], [6.815, 6.265, 17.712], [8.561, 2.526, 12.232], [7.732, 7.966, 14.061], [0.421, 1.526, 11.773], [5.606, 5.707, 14.688], [3.435, 6.236, 17.229], [1.327, 10.439, 15.639], [1.768, 1.948, 13.383], [7.271, 10.064, 14.491], [9.996, 8.558, 18.196], [9.653, 2.332, 14.975], [6.6, 3.477, 14.635], [7.014, 0.515, 19.974], [9.777, 0.113, 14.936], [0.02, 4.989, 14.337], [7.427, 5.883, 13.808], [1.59, 1.637, 20.619], [3.278, 3.59, 15.166], [5.508, 9.84, 15.719], [1.047, 3.27, 14.878], [6.07, 9.368, 9.879]]}, "structure_after_r2SCAN": {"cell_angstrom": [10.5, 10.5, 30.0], "elements": "O O O Si O O Si Si O O O O O O Si O O Si Si O O O Si O O Si Si Si Si O O O Si Si O O O O O O O O O Si O Si O O O O O O Si Si Si O Si O Si O Si O O Si O Si Si O O O O O O O Hf O O O Hf O O O Hf O O O O Hf Hf Hf O Hf Hf Hf O Hf Hf O Hf O Hf Hf O O O Hf Hf O O O O O Hf O O O Hf O O O Hf Hf O Hf O Hf Hf O O O O O O O O O Hf O O O O O O O O O O Tm O Tm Tm Tm O Tm O Tm Tm Tm O O O O Tm O O O Tm O O O O Tm Tm O", "tags": "001010111011001110000110000011110101011110001100110011000111111100001100212122211211121222112121112111212212211112122212222121111112221122221212111111111111111111111111111111", "positions_angstrom": [[1.993, 1.491, 8.611], [4.124, 2.274, 7.214], [3.539, 8.998, 16.612], [9.264, 4.665, 5.69], [8.633, 8.754, 9.618], [5.684, 2.677, 5.183], [4.689, 9.956, 9.266], [3.65, 4.289, 10.842], [8.399, 0.686, 10.282], [8.797, 4.752, 7.244], [1.684, -0.008, 11.045], [0.826, 5.666, 9.286], [2.145, 7.383, 7.674], [10.11, 0.345, 8.366], [6.448, 5.405, 10.268], [6.767, 6.941, 10.118], [3.488, 3.635, 9.393], [0.971, 0.713, 7.603], [4.201, 2.12, 5.608], [4.209, 0.537, 5.246], [8.827, 8.846, 5.699], [4.037, 2.938, 11.755], [8.71, 10.277, 8.987], [0.707, 1.694, 6.321], [6.186, 9.282, 5.679], [2.077, 8.446, 6.441], [9.853, 7.606, 6.009], [4.667, 9.713, 6.067], [5.087, 1.801, 11.098], [3.524, 8.994, 9.825], [7.496, 4.676, 11.29], [6.636, 4.721, 8.807], [0.854, 7.152, 8.639], [7.895, 3.131, 10.87], [7.365, 2.613, 7.313], [6.425, 2.49, 10.562], [4.688, 10.034, 7.655], [4.508, 7.194, 13.594], [-0.065, 6.04, 11.718], [1.014, 8.21, 9.868], [9.641, 0.181, 12.856], [10.065, 7.369, 7.635], [2.804, 2.816, 5.035], [7.881, 3.848, 8.231], [4.457, 0.954, 9.891], [6.06, 2.74, 16.011], [1.689, 9.894, 7.046], [1.978, 3.761, 7.312], [0.468, 3.486, 10.942], [4.954, 5.236, 10.865], [3.549, 8.567, 5.766], [7.71, 10.076, 7.703], [2.06, 9.013, 15.896], [0.796, 5.037, 10.806], [2.926, 2.761, 8.181], [8.186, 3.61, 5.016], [1.425, 3.113, 5.927], [2.455, 8.22, 12.135], [7.259, 8.423, 10.406], [7.439, 8.682, 11.993], [3.397, 8.335, 13.472], [7.2, 2.14, 17.015], [5.419, 0.987, 12.44], [2.146, 9.034, 10.686], [9.304, 6.249, 5.273], [7.235, 2.443, 5.691], [7.643, 9.903, 6.092], [7.726, 0.898, 5.4], [8.706, 3.266, 9.481], [2.4, 5.122, 11.389], [0.268, 4.088, 5.356], [0.856, 7.983, 5.458], [8.079, 4.774, 24.874], [1.438, 8.448, 20.115], [1.535, 3.021, 24.498], [8.857, 9.834, 16.802], [8.076, 1.274, 24.87], [0.063, 10.022, 23.113], [9.45, 8.271, 23.399], [9.364, 10.198, 19.198], [6.882, 8.425, 20.786], [0.061, 3.023, 23.111], [4.707, 6.493, 20.68], [3.914, 9.798, 13.981], [1.447, 4.271, 20.754], [2.786, 10.029, 22.915], [9.709, 8.169, 14.45], [1.535, 10.022, 24.5], [1.536, 6.52, 24.494], [6.786, 6.521, 24.502], [1.233, 4.039, 16.906], [3.135, 3.0, 20.639], [4.201, 8.274, 23.396], [5.459, 9.478, 19.653], [2.83, 8.274, 24.866], [2.42, 10.202, 20.788], [8.085, 6.651, 20.654], [4.209, 8.418, 21.289], [6.782, 3.021, 24.499], [4.212, 4.636, 21.323], [10.356, 2.931, 20.726], [8.381, 9.993, 20.876], [0.386, 1.273, 24.926], [0.181, 6.204, 18.916], [2.83, 4.771, 24.864], [9.449, 1.272, 23.399], [2.986, 7.783, 18.272], [5.638, 8.275, 24.927], [5.311, 3.021, 23.108], [9.653, 3.137, 18.947], [1.287, 8.169, 17.116], [6.179, 9.86, 17.758], [7.792, 0.519, 17.951], [2.788, 6.523, 22.91], [9.455, 8.148, 21.264], [5.314, 6.523, 23.112], [4.197, 1.271, 23.399], [0.388, 4.774, 24.924], [5.054, 1.466, 15.692], [8.037, 10.022, 22.915], [6.784, 10.022, 24.498], [9.447, 4.772, 23.399], [8.08, 8.272, 24.872], [3.295, 4.198, 17.025], [0.388, 8.269, 24.925], [1.024, 6.348, 20.682], [10.047, 4.64, 17.744], [5.027, 7.583, 18.866], [6.269, 7.312, 15.85], [3.958, 1.153, 21.222], [9.51, 5.049, 21.201], [8.036, 6.522, 22.916], [0.064, 6.521, 23.105], [5.637, 4.772, 24.923], [9.344, 1.28, 21.353], [2.872, 6.362, 19.845], [4.2, 4.772, 23.394], [5.635, 1.271, 24.925], [2.782, 3.017, 22.911], [2.828, 1.273, 24.874], [6.455, 5.705, 20.044], [8.033, 3.025, 22.914], [3.502, 9.824, 19.181], [5.316, 10.023, 23.106], [5.447, 4.179, 16.726], [8.249, 7.244, 18.746], [3.472, 3.211, 18.757], [3.746, 1.62, 13.796], [8.421, 5.157, 16.886], [7.624, 0.349, 12.342], [8.525, 4.004, 13.902], [0.517, 6.861, 13.499], [2.186, 7.967, 14.612], [6.684, 6.196, 17.624], [8.535, 2.547, 12.225], [7.712, 7.9, 14.011], [0.375, 1.468, 11.673], [5.504, 5.594, 14.598], [3.421, 6.138, 17.177], [1.301, 10.364, 15.601], [1.72, 1.9, 13.331], [7.238, 9.995, 14.452], [9.898, 8.468, 18.108], [9.631, 2.317, 15.007], [6.52, 3.392, 14.603], [6.899, 0.442, 19.917], [9.746, 0.074, 14.891], [-0.03, 4.988, 14.334], [7.351, 5.818, 13.806], [1.466, 1.559, 20.557], [3.28, 3.547, 15.114], [5.467, 9.7, 15.648], [1.021, 3.249, 14.809], [6.083, 9.437, 9.901]]}, "notes_on_the_results": {"known_limit": "Where our DFT code holds a lanthanide's 4f shell in the core, it uses pslibrary's PAW files with an added f projector. That projector was set by agreement with VASP, so a repeat in VASP isn't wholly independent. "}, "run_times": ["melt and quench of 2 cells with the learned potential PET-MAD, 64 runs (174 atoms): 3,238 to 5,021 s each on 4 vCPUs (AMD EPYC).", "r²SCAN relaxation in our DFT code, 128 runs (174 atoms): 156 to 1,093 s each on 16 vCPUs (AMD EPYC, Intel Xeon).", "HSE06 single point in our DFT code, 4 runs (174 atoms): 609 to 1,750 s each on 16 vCPUs (AMD EPYC, Intel Xeon)."]}